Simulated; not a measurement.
{"title": "First ligand exchange, on β-Si₃N₄(0001) with 6.0 NH₂ and 6.0 NH per nm²: SiHMe₃ binds at N–H and loses H as H₂", "sort": "first ligand exchange", "process": "Steps of this sort occur in a precursor's half-cycle of atomic layer deposition. These molecules and this surface are one of many combinations that were calculated for comparison, and need not be a working process.", "equation": "N–H* + SiHMe₃ → N–SiMe₃* + H₂", "notation": "A star marks what is bound to the surface. Me is methyl.", "surface": "β-Si₃N₄(0001) with 6.0 NH₂ and 6.0 NH per nm²", "molecules": ["SiHMe₃, trimethylsilane", "H₂, hydrogen"], "series": [{"series": "on several surfaces: SiHMe₃ binds at X–H and loses H as H₂", "what_changes": "the surface", "here": "β-Si₃N₄(0001) with 6.0 NH₂ and 6.0 NH per nm²"}, {"series": "on β-Si₃N₄(0001) with 6.0 NH₂ and 6.0 NH per nm²: SiMe₃L binds at N–H and loses L as HL", "what_changes": "the ligand L", "here": "H"}, {"series": "on β-Si₃N₄(0001) with 6.0 NH₂ and 6.0 NH per nm²: a precursor of Si binds at N–H and loses H as H₂", "what_changes": "the rest of the precursor", "here": "SiHMe₃"}], "method": {"slab": "The slab was cut from the bulk crystal, with five atomic planes. Its lowest layers are held at the bulk's places, and their cut bonds are capped with H. Its top was annealed with the learned potential PET-MAD-S 1.6, and r²SCAN+rVV10 then chose among several forms. The cell has r²SCAN+rVV10's own lattice constants. The crystal's own narrow channels run straight through the slab, to its held back. For this record DFT relaxed all but the 60 held atoms of the slab's 159 (Si₄₅N₆₉H₄₅), in a periodic cell of 13.16 by 13.16 Å at 120° (1.50 nm²) that is 27.5 Å high. Any DFT that went into making the slab beforehand, as for its lattice constants, was done in our DFT code, another plane-wave PAW code.", "dft": "Plane-wave PAW DFT in VASP 6.6.1, with a cutoff of 500 eV, the Γ point alone, Gaussian smearing of 0.01 eV and a dipole correction. Each gas is one molecule in a box, at the same cutoff. The PAW datasets are VASP's C_GW_new, H_GW, N_GW_new and Si, whose projectors are applied in real space on slabs. Structures were converged on r²SCAN+rVV10's own forces, to 0.03 eV/Å unless a doubt says otherwise, by our optimiser, in which a learned potential only chooses the next point, or for some of this step's minima by a preconditioned L-BFGS on DFT's forces alone. Each energy is then a single point from a fresh start, with its total moment held at a whole number. Where a closed shell on a slab had orbitals that polarise easily, or a narrow gap, a start with opposed moments was tried too, and a triplet if that won, if the gap was narrow or, in r²SCAN+rVV10, if one atom had filled and empty levels close together. A molecule with a small gap was tried at other total moments. Other methods began from r²SCAN+rVV10's moments, and on a slab kept an open shell's total. The lowest state is given, and that search can miss a lower one. The values in HSE06-D3(BJ), rev-vdW-DF2 and RPBE are such single points on r²SCAN+rVV10's structures, and not those methods' own minima or saddles. RPBE has no dispersion term, so can put a state that dispersion binds, as it does a large adsorbed molecule, far too high. Short launches in RPBE start each run, seed its spins, and print the charges of r²SCAN+rVV10's orbitals, which they then hold still. Their energies and forces, of which VASP can warn, aren't used.", "search": "Paths were searched with the potential PET-MAD (PET-MAD-S 1.6, learned from r²SCAN without spin), with D3(BJ) added. From 4 choices of reacting atoms it relaxed 277 poses with the bonds half made, tried to climb from 33 of them to saddles, and drove the bonds from 20 other starts, and found 40 paths, repeats included. The choices were of these sorts: at an NH₂ bonded to one Si, with that group's own hydrogen; at an NH bonded to two Si, with that group's own hydrogen; at an NH₂ bonded to one Si, whose proton is passed on by an NH bonded to two Si; at an NH bonded to two Si, whose proton is passed on by an NH₂ bonded to one Si. A second learned potential made 178 further searches for saddles and relaxed 200 poses of the adsorbed gas. The path that is given began as the second potential's proposal. 6 of the lowest paths were then tried in DFT. The record gives one that runs downhill from the gas if there is one, and otherwise the lowest, preferring those without side reactions. Each saddle has a negative curvature in DFT, and was followed down on both sides. A lower path, or another reaction altogether, may exist. Any barrier between the gas and the path's start wasn't searched for in DFT.", "clusters": "A value “on a cluster” is the slab's in HSE06-D3(BJ), plus the named method's less HSE06-D3(BJ)'s on C3H15NSi2, which is cut from each structure around the reacting atoms, with H on its 3 cut bonds. A gas is its own cluster. Those runs are PySCF's, all-electron and scalar-relativistic (X2C), with density fitting and no counterpoise correction. The functionals are in x2c-TZVPPall with added diffuse functions, and the VV10 and rVV10 terms are evaluated on densities that were converged without them. CCSD(T) is on restricted Hartree–Fock orbitals in x2c-TZVPPall, with a frozen core, and without the empty natural orbitals that MP2 and HSE06 hardly fill. MP2 adds those orbitals and the step to x2c-QZVPPall with diffuse functions, without extrapolating. Whatever the cluster leaves out, such as most of a molecule's binding by dispersion, stays the hybrid's. As a test of the cut, the change from r²SCAN+rVV10 to HSE06-D3(BJ) in the reaction energy differs by 0.11 eV between cluster and slab, or 15% of that value. In six other cases, ωB97M-V's values on a cluster lay a mean 0.07 eV (6%) from its values on the whole slab in our DFT code, mostly binding more, and 0.19 eV (25%) for one adsorption.", "zero_point_terms": "They are harmonic, from the vibrations of 18 atoms at and around the reacting bonds, with all the others held. Each is for r²SCAN+rVV10's own states, and needn't suit a method whose value is between others. DFT's are from central differences of 0.03 Å, which soften the turning of an X–H, so that a free H₂'s or HF's reads up to about 200i cm⁻¹. "}, "known_errors": ["This sort of step missed our check against measurements. Against 4 measured apparent activation energies, of silanes with silica's OH and of water with Al–CH₃, with zero-point terms added, r²SCAN+rVV10 was off by 0.27 eV on average (31% of their mean size), and too low in 2. On the same structures the error was 0.26 eV (30%) in HSE06-D3(BJ), 0.28 eV (33%) in rev-vdW-DF2, 0.48 eV (56%) in RPBE. Of 5 differences over 0.3 eV between those cases, r²SCAN+rVV10 had the right sign in 3, and was off by 0.45 eV (55%) on average. One reference was measured in supercritical CO₂, and one is our slope through two measured rates. No barrier of a metal precursor, or on a nitride, was checked. As a rough test of energies, one molecule's ligand exchanges in r²SCAN+rVV10 released this share of a whole cycle's measured heat, which includes the film's condensation: 72% for Al₂O₃. These checks, and any counts of repeated searches, are from calculations in our DFT code, another code. On our DFT code's structures for 81 cases, VASP's barriers and energies differed from that code's by a mean 0.016 eV in r²SCAN+rVV10 (1.4% of their mean size), by 0.009 eV or less in HSE06-D3(BJ) and RPBE (under 1%), and by 0.031 eV in rev-vdW-DF2 (3%). In the 38 quickest of 64 cases that were repeated whole, r²SCAN+rVV10's values differed by a median 0.013 eV (1%). But three of those searches ended with another path or site, and had values up to fourfold, or 1.5 eV, apart.", "In 97 random steps of this kind, searched with one potential, a second search with twice the tries found a path more than 0.1 eV lower, or one with no barrier, in 16, where barriers averaged 0.9 eV. Three slower ones hadn't ended, and neither search can find a mechanism that wasn't among its routes.", "In our DFT code, a finer k-mesh moved barriers and reaction energies by under 0.01 eV on average (under 1%), and by 0.17 eV at most.", "Energies are electronic ones, extrapolated to no smearing, with no zero-point, thermal or entropy terms and no spin–orbit coupling. They hold for this slab and coverage, and the slab's size wasn't varied for this case."], "reacting_bonds": {"site_and_mechanism": "at an NH₂ bonded to one Si, with that group's own hydrogen", "bonds_to_form": ["H137–H161", "Si160–N134"], "bonds_to_break": ["N134–H137", "Si160–H161"]}, "outcome": "One saddle was found on the path.", "values": [{"quantity": "barrier", "definition": "The energy of the saddle less that of the adsorbed complex. The path itself starts 0.11 eV above the latter, and no barrier between those two was calculated.", "eV": {"r²SCAN+rVV10": 1.88, "CCSD(T) on a cluster": null, "HSE06-D3(BJ)": 1.82, "rev-vdW-DF2": 1.83, "RPBE": 2.26, "ωB97M-V on a cluster": null}, "agreement": "The slab's 3 methods with dispersion span 0.06 eV, or 3% of r²SCAN+rVV10's value.", "zero_point_term_to_add_eV": {"r²SCAN+rVV10": -0.13}}, {"quantity": "saddle's energy from the gas", "definition": "The energy of the saddle less that of the reactants apart. It's negative where the saddle lies below the gas's level.", "eV": {"r²SCAN+rVV10": 1.45, "CCSD(T) on a cluster": 1.53, "HSE06-D3(BJ)": 1.35, "rev-vdW-DF2": 1.45, "RPBE": 2.49, "ωB97M-V on a cluster": 1.48}, "agreement": "The slab's 3 methods with dispersion agree on the sign, and span 0.10 eV, or 7% of r²SCAN+rVV10's value. RPBE, without dispersion, has the same sign as r²SCAN+rVV10.", "zero_point_term_to_add_eV": {"r²SCAN+rVV10": -0.09}}, {"quantity": "reverse barrier", "definition": "The energy of the saddle less that of the path's end.", "eV": {"r²SCAN+rVV10": 2.23, "CCSD(T) on a cluster": 2.44, "HSE06-D3(BJ)": 2.19, "rev-vdW-DF2": 2.21, "RPBE": 2.38, "ωB97M-V on a cluster": 2.36}, "agreement": "The slab's 3 methods with dispersion span 0.04 eV, or 2% of r²SCAN+rVV10's value.", "zero_point_term_to_add_eV": {"r²SCAN+rVV10": 0.09}}, {"quantity": "largest rise", "definition": "Each method's own largest rise from one state to a later one, between the reactants and the products, among the states that it calculated. In r²SCAN+rVV10 it's from the adsorbed complex to the saddle.", "eV": {"r²SCAN+rVV10": 1.88, "CCSD(T) on a cluster": null, "HSE06-D3(BJ)": 1.82, "rev-vdW-DF2": 1.83, "RPBE": 2.49, "ωB97M-V on a cluster": null}, "agreement": "The slab's 3 methods with dispersion span 0.06 eV, or 3% of r²SCAN+rVV10's value.", "zero_point_term_to_add_eV": {"r²SCAN+rVV10": -0.13}}, {"quantity": "adsorption energy", "definition": "The energy of the adsorbed complex less that of the reactants apart. It's negative where the gas binds, before it reacts. Places near the reacting sites were searched, and DFT also began from the lowest pose of a separate search over the whole face.", "eV": {"r²SCAN+rVV10": -0.43, "CCSD(T) on a cluster": null, "HSE06-D3(BJ)": -0.47, "rev-vdW-DF2": -0.38, "RPBE": 0.23, "ωB97M-V on a cluster": null}, "agreement": "The slab's 3 methods with dispersion agree on the sign, and span 0.09 eV, or 21% of r²SCAN+rVV10's value. RPBE, without dispersion, has the opposite sign to r²SCAN+rVV10.", "zero_point_term_to_add_eV": {"r²SCAN+rVV10": 0.04}}, {"quantity": "reaction energy", "definition": "The energy of the products apart less that of the reactants apart. It's negative where the step releases energy. The surface after was relaxed from this path's end, and may not be in its lowest form.", "eV": {"r²SCAN+rVV10": -0.75, "CCSD(T) on a cluster": -0.86, "HSE06-D3(BJ)": -0.79, "rev-vdW-DF2": -0.71, "RPBE": 0.11, "ωB97M-V on a cluster": -0.84}, "agreement": "The slab's 3 methods with dispersion agree on the sign, and span 0.08 eV, or 11% of r²SCAN+rVV10's value. RPBE, without dispersion, has the opposite sign to r²SCAN+rVV10.", "zero_point_term_to_add_eV": {"r²SCAN+rVV10": -0.19}}, {"quantity": "reaction energy before anything leaves", "definition": "The energy of the path's end less that of the reactants apart.", "eV": {"r²SCAN+rVV10": -0.78, "CCSD(T) on a cluster": -0.91, "HSE06-D3(BJ)": -0.84, "rev-vdW-DF2": -0.76, "RPBE": 0.11, "ωB97M-V on a cluster": -0.88}, "agreement": "The slab's 3 methods with dispersion agree on the sign, and span 0.08 eV, or 10% of r²SCAN+rVV10's value. RPBE, without dispersion, has the opposite sign to r²SCAN+rVV10.", "zero_point_term_to_add_eV": {"r²SCAN+rVV10": -0.18}}, {"quantity": "desorption energy of what leaves", "definition": "The energy of the products apart less that of the path's end. It includes the surface's relaxation afterwards, and no barrier to it was searched for.", "eV": {"r²SCAN+rVV10": 0.03, "CCSD(T) on a cluster": 0.04, "HSE06-D3(BJ)": 0.05, "rev-vdW-DF2": 0.05, "RPBE": 0.0, "ωB97M-V on a cluster": 0.04}, "agreement": "The slab's 3 methods with dispersion agree on the sign, and span 0.02 eV.", "zero_point_term_to_add_eV": {"r²SCAN+rVV10": -0.02}}], "rate_constants": {"about": "log₁₀ of rates in s⁻¹ over one saddle at one site, by harmonic transition-state theory. Each takes its method's energies, and r²SCAN+rVV10's quantum vibrations of the atoms that the zero-point terms cover, with those under 50 cm⁻¹ raised to that. The spread is that of the methods with dispersion. It isn't the whole error, since tunnelling, other paths, anharmonic motion and the other atoms' entropy are left out. None is given where a barrier is too low for the theory, or from a molecule that the method binds by under 3kT. They haven't been checked against measurements, and aren't rates of growth or etching.", "tables": [{"of": "From the gas over the saddle. It's for a free site and an ideal gas at 1 Torr, and holds while adsorbed molecules mostly desorb again. None is given where they would mostly fill the site.", "rates": [{"celsius": 100, "log10_per_second": {"r²SCAN+rVV10": -18.6, "CCSD(T) on a cluster": -19.6, "HSE06-D3(BJ)": -17.1, "rev-vdW-DF2": -18.6, "RPBE": -32.6, "ωB97M-V on a cluster": -18.9}, "spread_in_decades": 2.5}, {"celsius": 200, "log10_per_second": {"r²SCAN+rVV10": -14.6, "CCSD(T) on a cluster": -15.5, "HSE06-D3(BJ)": -13.5, "rev-vdW-DF2": -14.6, "RPBE": -25.7, "ωB97M-V on a cluster": -14.9}, "spread_in_decades": 2.0}, {"celsius": 300, "log10_per_second": {"r²SCAN+rVV10": -12.0, "CCSD(T) on a cluster": -12.7, "HSE06-D3(BJ)": -11.1, "rev-vdW-DF2": -12.0, "RPBE": -21.1, "ωB97M-V on a cluster": -12.2}, "spread_in_decades": 1.6}, {"celsius": 400, "log10_per_second": {"r²SCAN+rVV10": -10.2, "CCSD(T) on a cluster": -10.8, "HSE06-D3(BJ)": -9.4, "rev-vdW-DF2": -10.2, "RPBE": -17.9, "ωB97M-V on a cluster": -10.4}, "spread_in_decades": 1.4}]}, {"of": "From the adsorbed complex over the saddle. The molecule can desorb instead, so this doesn't rank gases by how readily they react.", "rates": [{"celsius": 100, "log10_per_second": {"r²SCAN+rVV10": -11.6, "HSE06-D3(BJ)": -10.7, "rev-vdW-DF2": -10.9, "RPBE": null}, "spread_in_decades": 0.9}, {"celsius": 200, "log10_per_second": {"r²SCAN+rVV10": -6.6, "HSE06-D3(BJ)": -5.9, "rev-vdW-DF2": -6.1, "RPBE": null}, "spread_in_decades": 0.7}, {"celsius": 300, "log10_per_second": {"r²SCAN+rVV10": -3.4, "HSE06-D3(BJ)": -2.8, "rev-vdW-DF2": -2.9, "RPBE": null}, "spread_in_decades": 0.6}, {"celsius": 400, "log10_per_second": {"r²SCAN+rVV10": -1.1, "HSE06-D3(BJ)": -0.6, "rev-vdW-DF2": -0.7, "RPBE": null}, "spread_in_decades": 0.5}]}]}, "notes": ["A separate search over sites and conformers found no product of this equation alone that lies more than 0.05 eV below this path's.", "CCSD(T) on a cluster gave no energy for the adsorbed complex. That calculation wasn't run.", "ωB97M-V on a cluster gave no energy for the adsorbed complex. That calculation wasn't run.", "HSE06-D3(BJ)'s exact exchange is on VASP's coarser grid (PRECFOCK = Fast). "], "states": {"about": "All of these are r²SCAN+rVV10's, unless a key names another method. An atom's number is its place in the cell, and a bonded neighbour is any atom within about 1.3 times the sum of the covalent radii, which at a saddle can be a mere contact. Energies count from the surface before the step, with any arriving gas far away. An imaginary wavenumber is from DFT's curvature along a direction that the optimiser's model gave, so its size is roughly a lower limit. Stiff vibrations are the harmonic ones above 1300 cm⁻¹, of the atoms around the reacting bonds alone. A slab's gap and edges are those of the whole thin slab at its k-points, surface states and underside included, so they aren't the material's own. Where a molecule has no bound empty level, its LUMO is a state of its box. The dipole is the whole cell's, and is positive where its positive end is on top. Bader's charges are from VASP's smooth valence density, in basins that critic2 found, and in tests lay up to 0.23 e from those of our DFT code (about 6% of Si's, and 10% of H's). ", "in_order": [{"state": "the surface before the step", "is": "a minimum", "lengths_Å": {"N134–H137": 1.01}, "stiff_vibrations_per_cm": [1526, 3502, 3602], "bonded_neighbours_Å": {"N134": "H140 1.01, H137 1.01, Si86 1.73", "H137": "N134 1.01"}, "bader_charges_e": {"N134": -1.65, "H137": 0.41}, "gap_eV": {"r²SCAN+rVV10": 3.7, "HSE06-D3(BJ)": 4.14}, "band_edges_from_the_vacuum_eV": {"r²SCAN+rVV10": {"highest_filled": -4.24, "lowest_empty": -0.54}, "HSE06-D3(BJ)": {"highest_filled": -4.87, "lowest_empty": -0.73}}, "dipole_e_Å": 0.75}, {"state": "the arriving gas", "is": "a molecule of SiC₃H₁₀", "lengths_Å": {"Si160–H161": 1.49}, "bonded_neighbours_Å": {"Si160": "H161 1.49, C166 1.87, C170 1.87, C162 1.87", "H161": "Si160 1.49"}, "bader_charges_e": {"Si160": 2.76, "H161": -0.69}, "homo_lumo_gap_eV": {"r²SCAN+rVV10": 7.34, "HSE06-D3(BJ)": 7.67}}, {"state": "the adsorbed complex", "is": "a minimum off the path, the lowest that was found with the gas whole, which may lie at another site", "energy_eV": -0.43, "lengths_Å": {"Si160–H161": 1.49, "H172–H158": 2.32, "H169–H150": 2.33}, "bonded_neighbours_Å": {"H150": "N144 1.01", "H158": "N152 1.01", "Si160": "H161 1.49, C162 1.87, C166 1.87, C170 1.87", "H161": "Si160 1.49", "H169": "C166 1.09", "H172": "C170 1.09"}, "bader_charges_e": {"H150": 0.47, "H158": 0.47, "Si160": 2.75, "H161": -0.68, "H169": 0.03, "H172": 0.03, "sum over the atoms from the gas": -0.01}, "gap_eV": {"r²SCAN+rVV10": 3.74, "HSE06-D3(BJ)": 4.17}, "dipole_e_Å": 0.56}, {"state": "the path's start", "is": "a minimum", "energy_eV": -0.32, "lengths_Å": {"H137–H161": 3.96, "Si160–N134": 3.8, "N134–H137": 1.01, "Si160–H161": 1.5}}, {"state": "the saddle", "is": "a saddle", "energy_eV": 1.45, "lengths_Å": {"H137–H161": 1.29, "Si160–N134": 1.86, "N134–H137": 1.13, "Si160–H161": 1.96}, "angles_deg": {"N134–H137–H161": 138, "Si160–H161–H137": 71, "H137–N134–Si160": 78, "H161–Si160–N134": 73}, "imaginary_wavenumber_per_cm": 633, "bonded_neighbours_Å": {"N134": "H140 1.04, H137 1.13, Si86 1.78, Si160 1.86", "H137": "N134 1.13", "Si160": "N134 1.86, C162 1.88, C166 1.88, C170 1.91", "H161": "none"}, "bader_charges_e": {"N134": -1.89, "H137": 0.44, "Si160": 2.81, "H161": -0.59}, "gap_eV": {"r²SCAN+rVV10": 3.83, "HSE06-D3(BJ)": 4.17}, "dipole_e_Å": 0.24}, {"state": "the path's end", "is": "a minimum", "energy_eV": -0.78, "lengths_Å": {"H137–H161": 0.74, "Si160–N134": 1.72, "N134–H137": 4.74, "Si160–H161": 4.48}, "bonded_neighbours_Å": {"N134": "H140 1.03, Si86 1.72, Si160 1.72", "H137": "H161 0.74", "Si160": "N134 1.72, C166 1.87, C162 1.87, C170 1.87", "H161": "H137 0.74"}, "bader_charges_e": {"N134": -2.05, "H137": 0.01, "Si160": 2.89, "H161": -0.01}, "gap_eV": {"r²SCAN+rVV10": 3.83, "HSE06-D3(BJ)": 4.28}, "dipole_e_Å": 0.61}, {"state": "the surface after the step", "is": "a minimum", "lengths_Å": {"Si160–N134": 1.72}, "bonded_neighbours_Å": {"N134": "H140 1.03, Si86 1.71, Si160 1.72", "Si160": "N134 1.72, C166 1.87, C162 1.87, C170 1.87"}, "bader_charges_e": {"N134": -2.05, "Si160": 2.89}, "gap_eV": {"r²SCAN+rVV10": 3.79, "HSE06-D3(BJ)": 4.24}, "band_edges_from_the_vacuum_eV": {"r²SCAN+rVV10": {"highest_filled": -4.43, "lowest_empty": -0.64}, "HSE06-D3(BJ)": {"highest_filled": -5.05, "lowest_empty": -0.81}}, "dipole_e_Å": 0.6}, {"state": "the leaving gas", "is": "a molecule of H₂", "lengths_Å": {"H137–H161": 0.74}, "stiff_vibrations_per_cm": [4388], "bonded_neighbours_Å": {"H137": "H161 0.74", "H161": "H137 0.74"}, "bader_charges_e": {"H137": 0.0, "H161": 0.0}, "homo_lumo_gap_eV": {"r²SCAN+rVV10": 10.86, "HSE06-D3(BJ)": 11.46}}]}, "structures": {"about": "Positions in Å of the reacting groups and the atoms that hold them, with the vacuum along +z. The slab is periodic in its plane, so two bonded atoms may be printed a cell apart. The minima and saddles are r²SCAN+rVV10's.", "the path's start": "Si86 1.54 9.81 13.01; N134 2.09 8.98 14.43; H137 1.77 8.03 14.56; H140 1.97 9.54 15.27; Si160 2.97 10.51 17.79; H161 2.30 11.30 16.71; C162 1.82 9.12 18.30; H163 0.86 9.50 18.65; H164 2.27 8.53 19.11; H165 1.63 8.44 17.46; C166 3.29 11.65 19.24; H167 3.81 11.12 20.04; H168 2.36 12.06 19.65; H169 3.92 12.50 18.94; C170 4.57 9.82 17.12; H171 5.25 10.62 16.79; H172 5.09 9.24 17.88; H173 4.38 9.17 16.26", "the saddle": "Si86 1.51 9.83 13.00; N134 1.75 8.83 14.45; H137 0.71 8.77 14.88; H140 1.99 7.87 14.14; Si160 2.05 9.11 16.27; H161 0.12 9.00 16.01; C162 1.74 7.55 17.26; H163 0.97 7.70 18.02; H164 2.65 7.17 17.75; H165 1.36 6.77 16.59; C166 1.74 10.82 16.99; H167 2.37 10.95 17.88; H168 0.70 11.02 17.25; H169 2.08 11.57 16.27; C170 3.96 9.14 16.25; H171 4.36 10.04 15.78; H172 4.33 9.13 17.28; H173 4.39 8.27 15.74", "the path's end": "Si86 1.53 9.81 13.04; N134 1.99 8.89 14.41; H137 -1.35 8.55 17.77; H140 1.85 7.90 14.17; Si160 2.24 9.08 16.10; H161 -1.88 9.07 17.87; C162 1.60 7.53 16.92; H163 1.71 7.56 18.01; H164 2.15 6.66 16.55; H165 0.54 7.36 16.69; C166 1.36 10.58 16.80; H167 1.40 10.57 17.90; H168 0.31 10.63 16.51; H169 1.86 11.51 16.48; C170 4.05 9.24 16.55; H171 4.50 10.15 16.13; H172 4.17 9.29 17.64; H173 4.62 8.39 16.18"}, "run_times": ["search for the step's paths with the learned potential PET-MAD and D3(BJ) (173 atoms): 10,173 s on 16 vCPUs (AMD EPYC).", "first guesses at the step's saddles with the learned potential PET-MAD and D3(BJ) (173 atoms): 798 s on 16 vCPUs (AMD EPYC).", "searches for saddles and their ends with a learned potential, and not DFT, 3 runs (173 atoms): 19 to 678 s each on one shared H100.", "relaxations with a learned potential, and not DFT, 2 runs (171 to 173 atoms): 36 to 73 s each on one shared H100.", "checks of the proposed structures with the learned potential PET-MAD and D3(BJ), 2 runs (173 atoms): 51 to 184 s each on 8 vCPUs (AMD EPYC).", "search for the lowest product with the learned potential PET-MAD and D3(BJ) (173 atoms): 755 s on 16 vCPUs (AMD EPYC).", "single points of a molecule or a capped cluster in HSE06-D3(BJ), ωB97M-V, r²SCAN+rVV10, in a triple-zeta basis, in PySCF, 6 runs (2 to 21 atoms): 5 to 109 s each on 8 vCPUs (AMD EPYC, Intel Xeon).", "CCSD(T) of a molecule or a capped cluster in a triple-zeta basis, with MP2 in a quadruple-zeta one, in PySCF, 6 runs (2 to 21 atoms): 5 to 249 s each on 8 vCPUs (AMD EPYC, Intel Xeon)."]}